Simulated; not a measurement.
{"formula": "Sr2Ge", "space_group": "Fm-3m", "property": "lattice thermal conductivity", "of": {"temperature_K": 600}, "method": {"name": "the phonons' Boltzmann equation with three-phonon, four-phonon and isotope scattering, and wave-like tunnelling between branches, on forces from r²SCAN", "program": "The DFT code, phono3py 4.13 and FourPhonon 1.3, with our own scripts for the force constants", "known_error": "In our test of r²SCAN near 300 K on 7 crystals with such strongly damped phonons, it was typically a factor of 1.4 from the measured value, and mostly too low."}, "notes": ["The conductivity is a mean over directions, for the perfect lattice as it is at 0 K, whether or not that survives to this temperature.", "The force constants were fitted to the forces in 70 randomly displaced supercells, with Born charges found by perturbation theory with r²SCAN.", "The strongest bonds set the cubic forces' share, which says little of a loosely held atom.", "The carriers' medians are weighted by the heat that each mode carries, and that of the free path needn't be the product of the other two. These medians follow whichever modes still carry the heat, so more scattering can raise them.", "Branches are counted from the lowest at each wavevector.", "The phonons' mesh has 4,913 wavevectors, and a listed mode's share of the heat is that of all its equivalent wavevectors together. The modes nearest Γ also stand for the longer waves that the mesh misses, so their shares, and those of the lowest frequencies, depend on the mesh.", "Tunnelling between branches is in the conductivity, and is left out of the shares of the heat and of the medians.", "Wavevectors q are in the reciprocal axes of the conventional cell."], "caution": "Some of these results are doubtful; see the notes after them.", "structure": {"cell": {"a": 7.646}, "sites": [["Sr", "8c", 0.25, 0.25, 0.25], ["Ge", "4a", 0, 0, 0]], "relaxed_in": "r²SCAN", "starting_structure": "a calculated one from the Alexandria database"}, "values": {"conductivity_W_per_m_K": 1.8, "isotopically_pure_conductivity_W_per_m_K": 1.8, "conductivity_in_100_nm_grains_W_per_m_K": 1.5, "frequency_below_which_heat_is_carried_in_100_nm_grains_cm-1": {"50%": 58, "90%": 103}, "percent_of_heat_by_the_lowest_three_branches_in_100_nm_grains": 81, "lattice_thermal_diffusivity_mm2_per_s": 1.6, "isochoric_heat_capacity_MJ_per_m3_K": 1.11, "heat_carriers": {"median_free_path_nm": 11, "median_speed_km_per_s": 2.4, "median_lifetime_ps": 4.4, "percent_of_heat_capacity_that_carries_half_the_heat": 2.6}, "frequency_below_which_heat_is_carried_cm-1": {"50%": 52, "90%": 99}, "percent_of_heat_by_frequency_cm-1": {"0 to 20": 12, "20 to 40": 25, "40 to 60": 22, "60 to 80": 17, "80 to 100": 14, "100 to 120": 8, "over 120": 2}, "percent_of_heat_by_branch": {"1": 18, "2": 34, "3": 33, "4": 9, "5": 3, "6": 1, "7 to 9": 2}, "modes_that_carry_the_most_heat": [{"branch": 3, "at": "q = (2/17, 0, 0)", "equivalent_wavevectors": 6, "frequency_cm-1": 22, "speed_km_per_s": 4.3, "lifetime_ps": 35, "percent_of_heat": 3.0}, {"branch": 1, "at": "q = (1/17, 1/17, 1/17)", "equivalent_wavevectors": 8, "frequency_cm-1": 11, "speed_km_per_s": 2.5, "lifetime_ps": 64, "percent_of_heat": 2.8}, {"branch": 2, "at": "q = (1/17, 1/17, 1/17)", "equivalent_wavevectors": 8, "frequency_cm-1": 11, "speed_km_per_s": 2.5, "lifetime_ps": 64, "percent_of_heat": 2.8}, {"branch": 3, "at": "q = (3/17, 1/17, 1/17)", "equivalent_wavevectors": 24, "frequency_cm-1": 34, "speed_km_per_s": 4.1, "lifetime_ps": 12, "percent_of_heat": 2.7}, {"branch": 2, "at": "q = (2/17, 2/17, 0)", "equivalent_wavevectors": 12, "frequency_cm-1": 20, "speed_km_per_s": 2.8, "lifetime_ps": 42, "percent_of_heat": 2.5}, {"branch": 2, "at": "q = (3/17, 3/17, 1/17)", "equivalent_wavevectors": 24, "frequency_cm-1": 31, "speed_km_per_s": 2.7, "lifetime_ps": 26, "percent_of_heat": 2.4}, {"branch": 3, "at": "q = (1/17, 1/17, 1/17)", "equivalent_wavevectors": 8, "frequency_cm-1": 16, "speed_km_per_s": 3.6, "lifetime_ps": 23, "percent_of_heat": 2.0}, {"branch": 2, "at": "q = (5/17, 3/17, 1/17)", "equivalent_wavevectors": 48, "frequency_cm-1": 38, "speed_km_per_s": 2.8, "lifetime_ps": 8.4, "percent_of_heat": 1.6}], "heat_capacity_weighted_anharmonic_linewidth_percent_of_frequency": 6.4, "cubic_forces_at_classical_thermal_displacements_percent_of_harmonic": 28, "four_phonon_percent_of_heat_carrying_phonons_scattering": 13, "tunnelling_percent_of_conductivity": 8}, "ground_state": {"method": "r²SCAN", "program": "dft", "energy_above_hull_meV_per_atom": 7, "magnetic_order": "none"}, "notes_on_the_results": {"notes": ["The conductivity would be 15% higher without four-phonon scattering, and unchanged in the relaxation-time approximation.", "Our own correction for the longest sound waves, which phono3py's mesh samples poorly, gives 6% of the conductivity.", "The grains' walls are taken to scatter every phonon. The conductivity in grains includes 0.14 W/(m K) of tunnelling, which was calculated again with the walls' scattering added to the modes' widths.", "Tunnelling isn't calculated again for the mean values without four-phonon scattering and with one isotope of each element, but is held at 0.14 W/(m K).", "By the fitted force constants, the lowest optical mode at Γ is 121 cm⁻¹, with 100% of its kinetic energy on Sr; and the lowest mode of the waves that double the cell, at X, is 40 cm⁻¹, moving the atoms mostly along the wavevector, with 100% of its kinetic energy on Sr. Under 40 cm⁻¹ the fit can be off by tens of cm⁻¹, and can hide a weak instability. A mode can be low because its atoms are heavy, so these shares needn't show which atom is held most loosely.", "At 600 K its phonons are strongly damped. Heat then also shifts their frequencies, which is left out, and can change the value by a third or more.", "A separate calculation of its harmonic spectrum, by frozen waves, found no imaginary mode at its own wavevectors.", "The remaining notes are on the crystal's structure and ground state.", "The crystal lies 7 meV per atom above another structure of this formula, a measured one (COD 1520914) in space group Pnma.", "At its size, the gap in r²SCAN is typically 20 to 40% too narrow, by our tests, and can be under half the real one."]}, "run_times": {"this_property": ["Drawing of randomly displaced supercells: 1 s on 4 vCPUs (AMD EPYC).", "r²SCAN single point, 66 runs: from 13 s (18 atoms, 2×2×2 k-mesh) to 43 s (30 atoms, 2×2×2 k-mesh) on 4 vCPUs, summing to 29 min.", "r²SCAN single point, 8 runs (30 atoms): from 10 s (12 k-points) to 19 s (18 k-points) on 16 vCPUs, summing to 2.0 min.", "r²SCAN DFPT permittivity and Born charges with their ground state (3 atoms, 7×7×7 k-mesh, further k-points of its own for the field's response): 20 s on 4 vCPUs (AMD EPYC).", "phono3py and FourPhonon, phonon Boltzmann transport with three-phonon scattering and randomly sampled four-phonon processes, after a fit of force constants to given forces (3 atoms, 4,913 three-phonon q-points): 90 s on 16 vCPUs (AMD EPYC).", "Together these used 2.9 vCPU-hours."]}}